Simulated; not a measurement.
{"formula": "Ta2Nb3Al", "space_group": "Cmmm", "property": "Bader charges", "method": {"name": "r²SCAN, with Bader's analysis of the density", "program": "our DFT code", "known_error": "In our tests on over 100 crystals, our DFT code's and VASP's mean charges of an element differed by 0.01 e in the median, and by about 0.3 e at most, in perchlorates, where our DFT code's match a calculation with all the electrons."}, "notes": ["Sites are numbered by element in the order of the structure's list, and are given only where an element's atoms differ by 0.05 e or more.", "A Bader charge is not an oxidation state: in a salt it's usually smaller, and in an alloy it also counts how the atoms share the space.", "Our own script averages the atoms' charges, and gives any maximum of the density on a bond between two like atoms of a non-metal or metalloid to those atoms.", "Electrons between the atoms, as in an electride, count as an atom's unless the density has a maximum there.", "The values leave out spin–orbit coupling."], "structure": {"cell": {"a": 4.514, "b": 13.678, "c": 3.434}, "sites": [["Ta", "4i", 0, 0.3383, 0], ["Nb", "2c", 0.5, 0, 0.5], ["Nb", "4j", 0, 0.1679, 0.5], ["Al", "2a", 0, 0, 0]], "relaxed_in": "r²SCAN", "starting_structure": "a calculated one from the Alexandria database"}, "values": {"mean_charges_e": {"Ta": -0.1, "Nb": 0.12, "Al": -0.18}, "charges_of_unlike_sites_e": {"Nb1": 0.07, "Nb2": 0.15}, "mean_basin_volumes_Å3": {"Ta": 18.7, "Nb": 17.6, "Al": 15.7}}, "ground_state": {"method": "r²SCAN", "program": "our DFT code", "energy_above_hull_meV_per_atom": 73, "magnetic_order": "none"}, "run_times": {"this_property": ["Our DFT code, r²SCAN single point with Bader charges (6 atoms, 864 k-points): 47 s on 4 vCPUs (Intel Xeon)."]}}